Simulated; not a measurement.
{"formula": "NaRhO2", "space_group": "R-3m", "property": "spin–orbit splittings at the band edges", "method": {"name": "r²SCAN with spin–orbit coupling", "program": "dft", "known_error": "In our tests on 11 semiconductors with no atom heavier than tellurium, r²SCAN's split-off energies were typically 5% under the measured ones (in Carrier and Wei, arXiv:cond-mat/0403409), while its gaps are usually too narrow, and its spin splittings have had only one test against measurement (Sakano et al., arXiv:1205.3005)."}, "notes": ["The bands, and so the gap, were made self-consistent with spin–orbit coupling, with no atom moved.", "The crystal has an inversion, which with time reversal keeps every level twofold, so no band's spins are split.", "Coordinates of k are in the reciprocal axes of the conventional cell.", "The remaining notes are on the crystal's structure and ground state.", "In our tests on compounds of Rh, Ir, Pd, Pt or Au with oxygen or a halogen, the gap in r²SCAN was typically 30 to 50% narrower than HSE06's, which may itself be too wide."], "values": {"r²SCAN_gap_without_the_coupling_eV": 1.72, "r²SCAN_gap_with_the_coupling_eV": 1.72, "valence_top_at": "near k = (0.15, 0, 1.21)", "conduction_bottom_at": "near k = (0.28, 0, 1)", "valence_spin_splitting_meV": 0, "valence_spin_splitting_coefficient_α_eV_Å": 0, "conduction_spin_splitting_meV": 0, "conduction_spin_splitting_coefficient_α_eV_Å": 0}, "measured": ["Measured: band gap 1.8 eV (298 K, UV-vis diffuse reflectance)."], "structure": {"cell": {"a": 3.116, "c": 15.318}, "sites": [["Na", "3a", 0, 0, 0], ["Rh", "3b", 0, 0, 0.5], ["O", "6c", 0, 0, 0.2337]], "relaxed_in": "r²SCAN", "starting_structure": "a measured one from the Crystallography Open Database"}, "ground_state": {"method": "r²SCAN", "program": "dft", "energy_above_hull_meV_per_atom": 0, "magnetic_order": "none"}, "notes_on_the_results": {"notes": ["Without the coupling, neither edge is a threefold level that lies clear of the other bands, so no split-off energy is given."]}, "run_times": {"this_property": ["r²SCAN+SOC single point with band energies (4 atoms, 256 k-points, with a search for the band edges over many further k-points): 7 s on 4 vCPUs (AMD EPYC)."]}}